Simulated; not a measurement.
{"formula": "BaMnVF7", "space_group": "C2/c", "property": "magnetic ground state among collinear orders", "method": {"name": "r²SCAN+U (U = 1.7 eV on Mn and 1 eV on V)", "program": "dft", "known_error": "On oxides and halides with a U in our tests, it told rightly whether a magnet has a net moment or is an antiferromagnet in 158 of 184, missed measured ordered moments by 0.3 μB on average, and gave an order to 10 of 11 that really have none. Its competing phases and elements may have used any of our builds. Put on one zero, their energies agreed within 0.13 meV per atom in nine of ten, but about one magnetic run in fifty ended in another state."}, "notes": ["The moments are spins alone, and a site's is that within a sphere whose radius is about 0.4 of its atom's shortest bond.", "A label such as V1 counts that element's sites, in the structure's order.", "In our tests on five chlorides and bromides, the gap in r²SCAN with a U was up to 1.5 eV too narrow. We have tested no fluoride, whose gap may be several eV too narrow."], "caution": "Some of these results are doubtful; see the notes after them.", "structure": {"cell": {"a": 13.276, "b": 5.17, "c": 15.543, "beta": 89.9}, "sites": [["Ba", "8f", 0.1992, 0.4392, 0.3711], ["Mn", "8f", 0.0998, 0.4602, 0.125], ["V", "4a", 0, 0, 0], ["V", "4e", 0, 0.9346, 0.25], ["F", "8f", 0.0252, 0.3242, 0.8387], ["F", "8f", 0.0242, 0.1409, 0.3806], ["F", "8f", 0.0829, 0.3042, -0.0029], ["F", "8f", 0.1068, 0.202, 0.2331], ["F", "8f", 0.1184, 0.1892, 0.536], ["F", "8f", 0.1449, 0.2607, 0.7205], ["F", "8f", 0.2496, 0.0738, 0.8957]], "relaxed_in": "r²SCAN+U (U = 1.7 eV on Mn and 1 eV on V)", "starting_structure": "a calculated one from the Materials Project"}, "values": {"magnetic_order": "ferromagnetic", "kind_of_order_is_decided_in_this_method": false, "net_moment_μB_per_formula_unit": 7.0, "magnetisation_T": 0.61, "site_moments_μB": {"Mn": 4.17, "V1": 1.54, "V2": 1.59, "F1": 0.03, "F7": 0.04}, "list_of_orders": [{"order": "spins opposed in none of the Mn–V1 pairs at 3.35 Å, none of the Mn–Mn pairs at 4.73 Å and all of the Mn–V1 pairs at 5.66 Å", "energy_meV_per_magnetic_atom": 0.0}, {"order": "parallel spins", "energy_meV_per_magnetic_atom": 0}, {"order": "spins opposed in half of the Mn–V1 pairs at 3.35 Å, all of the Mn–Mn pairs at 4.73 Å and half of the Mn–V1 pairs at 5.66 Å", "energy_meV_per_magnetic_atom": 1.7}, {"order": "spins opposed in all of the Mn–V1 pairs at 3.35 Å, all of the Mn–Mn pairs at 4.73 Å and half of the Mn–V1 pairs at 5.66 Å", "energy_meV_per_magnetic_atom": 2.7}, {"order": "Mn opposed to V (spins opposed in all of the Mn–V1 pairs at 3.35 Å, none of the Mn–Mn pairs at 4.73 Å and all of the Mn–V1 pairs at 5.66 Å)", "energy_meV_per_magnetic_atom": 7.9}]}, "ground_state": {"method": "r²SCAN+U", "program": "dft", "energy_above_hull_meV_per_atom": 50}, "notes_on_the_results": {"notes": ["By their coarse meshes of k-points, the list's energies can be several meV off.", "Another structure of this formula, one built by analogy with a form of BaMnFeF₇, in space group P2_1/c, lies 48 meV per atom below the crystal.", "The magnetic order is undecided, since the lowest states are too close to rank with confidence. One of them has opposed spins and no net moment, and the values are for another.", "This is the lowest state found from 46 collinear starts. The list's distances and energies, per Mn or V atom, are from rougher runs with fewer k-points, on the structure relaxed from parallel spins. With the full k-points, and relaxed only where that promised a gain, the best other state lies within 0.1 meV per Mn or V atom of it. In the rougher runs, an opposed order at +2.7 meV per Mn or V atom has a gap in r²SCAN+U that is 0.15 eV wider than parallel spins'. The list leaves out further states, from +1.8 up.", "The electrons with a U may settle in several states, and this is the lowest that a search found in this cell."]}}